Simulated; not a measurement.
{"formula": "Na2PtC2", "space_group": "P-3m1", "property": "relaxed structure and formation energy", "method": {"name": "r²SCAN", "program": "our DFT code", "known_error": "On alloys and other crystals with few anions or none in our tests, it missed measured formation enthalpies by 0.05 eV per atom and volumes by 1.5% on average. Its competing phases and elements may have used any of our builds. Put on one zero, their energies agreed within 0.13 meV per atom in nine of ten, but about one magnetic run in fifty ended in another state."}, "notes": ["A learned potential took the relaxation's first steps, and DFT finished it. No distortion of lower symmetry was looked for, except any that an order of spins or orbitals brings, so the crystal may be unstable against one.", "The values with spin–orbit coupling rest on a further run, with no atom moved. All the others leave it out. In our tests on six compounds, our DFT code and VASP differed by 0.01 eV per atom on average in the coupling's effect on the formation energy.", "The hull is built from a list of measured and predicted phases of these elements, in the same method. Most of those were relaxed by a learned potential and then loosely by DFT, which in a few left the potential's cell as it was.", "In our tests the cohesive energies of 22 transition metals missed by 0.4 eV per atom on average, and a compound carries its elements' errors in proportion.", "The formation energy is relative to bcc Na, fcc Pt and graphite.", "Our list of phases has no other structure of this formula, so none was compared.", "Its two gaps alone don't show whether spin–orbit coupling has inverted the bands.", "In an intermetallic compound, boride, carbide or silicide of a transition metal, the gap in r²SCAN can be too wide as well as too narrow.", "With spin–orbit coupling a gap in r²SCAN is usually too narrow, unless the bands are inverted, so it needn't be nearer the real one than the gap without."], "caution": "Some of these results are doubtful; see the notes after them.", "values": {"formation_energy_eV_per_atom": -0.137, "energy_above_hull_meV_per_atom": 0, "cohesive_energy_eV_per_atom": 4.75, "band_gap_eV": 0.43, "gap_is_direct": false, "least_direct_gap_eV": 0.51, "density_g_per_cm3": 4.87, "volume_Å3_per_atom": 18.07, "magnetic_order": "none", "formation_energy_with_spin_orbit_eV_per_atom": -0.115, "band_gap_with_spin_orbit_eV": 0.15, "least_direct_gap_with_spin_orbit_eV": 0.29, "dimensions_of_bonding": 3, "is_polar": false, "nearest_neighbours_Å": {"C–C": 1.26, "Pt–C": 1.96, "Na–C": 2.65}, "neighbours": {"Na": "3 C at 2.65 Å [NaC₃, with angles of 116°; 3 more C at 3.16 Å]", "Pt": "2 C at 1.96 Å (180° apart)", "C": "1 C at 1.26 Å, 1 Pt at 1.96 Å (C–C–Pt 180°) and 3 Na at 2.65 Å"}, "shortest_distances_of_other_pairs_Å": {"Na–Pt": 2.95, "Na–Na": 3.51}, "lowest_mixture_of_other_formulas": [{"formula": "NaC64", "space_group": "P6_3/mmc", "share_of_atoms": 0.406, "formation_energy_eV_per_atom": -0.001, "structure_is_from": "the Materials Project"}, {"formula": "NaPt", "space_group": "P6_3/mmc", "share_of_atoms": 0.4, "formation_energy_eV_per_atom": -0.33, "structure_is_from": "Alexandria"}, {"formula": "Na", "share_of_atoms": 0.194}], "energy_above_that_mixture_meV_per_atom": -5}, "structure": {"cell": {"a": 4.484, "c": 5.189}, "sites": [["Na", "2d", "1/3", "2/3", 0.272], ["Pt", "1a", 0, 0, 0], ["C", "2c", 0, 0, 0.3781]], "relaxed_in": "r²SCAN", "before_relaxation": {"source": "a calculated one from the Materials Project", "space_group": "P-3m1", "cell": {"a": 4.557, "c": 5.226}, "sites": [["Na", "2d", "1/3", "2/3", 0.2702], ["Pt", "1a", 0, 0, 0], ["C", "2c", 0, 0, 0.3782]]}}, "measured": ["The measured highest Raman-active phonon that isn't an LO mode is 1845 cm⁻¹, by Raman spectroscopy (quoted by Krüger, thesis, 2023)."], "notes_on_the_results": {"notes": ["With a gap as narrow as this crystal's, r²SCAN can put the wrong valley lowest, as it does in Ge.", "Through its 3 C, Na shares corners with 6 Na (Na–C–Na 116°). That count leaves out Pt.", "The relaxed crystal is itself among the listed phases, one from the Materials Project, and the Materials Project or the COD lists a sample in its space group.", "No moments survive from a start with parallel spins.", "The band gap is indirect, from A to L. The least direct gap lies at L."]}, "run_times": {"relaxation_and_ground_state": ["Our DFT code, r²SCAN single point, 3 runs (5 atoms): from 5 s (5×5×5 k-mesh, spin-polarised) to 6 s (525 k-points) on 4 vCPUs (AMD EPYC), summing to 16 s.", "Our DFT code, r²SCAN relaxation, 2 runs (5 atoms): 9 s (525 k-points, 4 steps) and 11 s (5×5×5 k-mesh, 5 steps) on 4 vCPUs.", "Our DFT code, r²SCAN single point with band energies, 3 runs (5 atoms, 288 k-points): from 6 s (bands at 36 k-points) to 11 s (bands at 191 k-points) on 4 vCPUs, summing to 27 s.", "Our DFT code, r²SCAN+SOC single point with band energies (5 atoms, 144 k-points, bands at 9 k-points): 8 s on 4 vCPUs (AMD EPYC).", "Our DFT code, r²SCAN+SOC single point with band energies (5 atoms, 144 k-points, with a search for the band edges over many further k-points): 6 s on 16 vCPUs (AMD EPYC).", "Together these used 6.3 vCPU-minutes."]}}